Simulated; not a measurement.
{"formula": "Sr2Rh5Si4", "space_group": "Fmmm", "property": "relaxed structure and formation energy", "method": {"name": "r²SCAN", "program": "dft", "known_error": "On alloys and other crystals with few anions or none in our tests, it missed measured formation enthalpies by 0.05 eV per atom and volumes by 1.5% on average. Its competing phases and elements may have used any of our builds. Put on one zero, their energies agreed within 0.13 meV per atom in nine of ten, but about one magnetic run in fifty ended in another state."}, "notes": ["A learned potential took the relaxation's first steps, and DFT finished it. No distortion of lower symmetry was looked for, except any that an order of spins or orbitals brings, so the crystal may be unstable against one.", "The hull is built from a list of measured and predicted phases of these elements, in the same method. Most of those were relaxed by a learned potential and then loosely by DFT, which in a few left the potential's cell as it was.", "In our tests the cohesive energies of 22 transition metals missed by 0.4 eV per atom on average, and a compound carries its elements' errors in proportion.", "The states at the Fermi level are averaged over about 0.1 eV.", "A label such as Rh1 counts that element's sites, in the structure's order.", "The formation energy is relative to fcc Sr (ferromagnetic in r²SCAN, unlike the real metal; the moments lower that metal by about 8 meV per Sr atom), fcc Rh and diamond Si.", "Our list of phases has no other structure of this formula, so none was compared."], "values": {"formation_energy_eV_per_atom": -0.918, "energy_above_hull_meV_per_atom": 49, "cohesive_energy_eV_per_atom": 5.42, "band_gap_eV": 0.0, "states_at_fermi_level_per_eV_per_atom": 0.47, "unenhanced_sommerfeld_coefficient_mJ_per_K2_per_mol_of_atoms": 1.11, "density_g_per_cm3": 6.79, "volume_Å3_per_atom": 17.83, "magnetic_order": "none", "dimensions_of_bonding": 3, "is_polar": false, "nearest_neighbours_Å": {"Rh–Si": 2.36, "Sr–Si": 3.3}, "neighbours": {"Sr": "8 Si (4 at 3.30, 2 at 3.43 and 2 at 3.63 Å), 10 Rh (4 at 3.32, 2 at 3.38 and 4 at 3.41 Å) and 1 Sr at 3.56 Å", "Rh1": "4 Si at 2.38 Å, 4 Rh at 2.91 Å and 4 Sr at 3.38 Å", "Rh2": "4 Si at 2.43 Å, 4 Rh (2 at 2.87 and 2 at 2.91 Å) and 4 Sr at 3.41 Å [2 more Rh at 3.38 Å]", "Rh3": "4 Si at 2.36 Å, 2 Rh at 2.87 Å and 4 Sr at 3.32 Å", "Si": "5 Rh (2 at 2.36, 1 at 2.38 and 2 at 2.43 Å), 4 Si (1 at 3.26, 2 at 3.39 and 1 at 3.47 Å) and 4 Sr (2 at 3.30, 1 at 3.43 and 1 at 3.63 Å)"}, "lowest_mixture_of_other_formulas": [{"formula": "SrRh3Si2", "space_group": "Imma", "share_of_atoms": 0.545, "formation_energy_eV_per_atom": -0.954, "structure_is_from": "our own calculations"}, {"formula": "SrRh2Si2", "space_group": "I4/mmm", "share_of_atoms": 0.455, "formation_energy_eV_per_atom": -0.983, "structure_is_by_analogy": true}], "energy_above_that_mixture_meV_per_atom": 49}, "structure": {"cell": {"a": 5.737, "b": 10.121, "c": 13.512}, "sites": [["Sr", "8i", 0, 0, 0.3682], ["Rh", "4a", 0, 0, 0], ["Rh", "8e", 0.25, 0.25, 0], ["Rh", "8f", 0.25, 0.25, 0.25], ["Si", "16m", 0, 0.1609, 0.1285]], "relaxed_in": "r²SCAN", "before_relaxation": {"source": "a calculated one from the Open Quantum Materials Database", "space_group": "Fmmm", "cell": {"a": 5.779, "b": 10.191, "c": 13.572}, "sites": [["Sr", "8i", 0, 0, 0.3682], ["Rh", "4a", 0, 0, 0], ["Rh", "8e", 0.25, 0.25, 0], ["Rh", "8f", 0.25, 0.25, 0.25], ["Si", "16m", 0, 0.1595, 0.1292]]}}, "notes_on_the_results": {"notes": ["The relaxed crystal is itself among the listed phases, one from OQMD.", "No lower state came from starting with parallel or opposed spins."]}, "run_times": {"relaxation_and_ground_state": ["The learned potential PET-MAD, first guess at the structure, which DFT may not use (11 atoms): 11 s on 4 vCPUs (AMD EPYC).", "r²SCAN single point, 10 runs (11 atoms): from 10 s (192 k-points, light settings) to 22 s (6×6×6 k-mesh, spin-polarised, light settings) on 4 vCPUs (AMD EPYC), summing to 3.1 min.", "r²SCAN single point, 2 runs (spin-polarised, light settings): 15 s (11 atoms, 6×6×6 k-mesh) and 15 s (22 atoms, 96 k-points) on 16 vCPUs (AMD EPYC).", "r²SCAN relaxation (11 atoms, 240 k-points, 6 steps): 13 s on 16 vCPUs (AMD EPYC).", "r²SCAN single point with band energies (11 atoms, 240 k-points, bands at 195 k-points): 16 s on 16 vCPUs (AMD EPYC).", "Together these used 29 vCPU-minutes."]}}